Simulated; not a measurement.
{"formula": "Cu2ZnSnSe4", "space_group": "I-4", "property": "core-level shift in X-ray photoemission", "of": {"line": "Se 3d", "reference": "2H-NbSe₂, in space group 194"}, "method": {"name": "r²SCAN without spin–orbit coupling, with a core electron taken out of one atom in a supercell of 64 atoms, and the valence electrons relaxed (ΔSCF). Our own script subtracts the reference crystal's result", "program": "VASP 6.6.1", "known_error": "In our tests on 31 lines of mostly covalent crystals with a gap and no oxygen or halogen, it missed the measured shifts by 0.3 eV on average, usually too high, and by about 0.9 in diamond, AlN and ZnS, while in ionic oxides most shifts were about 1 eV too high."}, "notes": ["Counted from the valence band's top, as the known error's measurements of such crystals are too, a shift tells as much of that top as of the atom's charge. Counted from the Fermi level, as most spectra are, the line would lie higher by up to that top's real distance from the conduction band. The top is r²SCAN's, whose error differs between kinds of state, so a small shift between two crystals with unlike tops may be the functional's.", "A positive shift is a higher binding energy than the reference's. The initial-state part is from the level's depth in the ground state, and the screening part is positive where the hole is screened less well than in the reference. Satellites, vibrations and surfaces are left out.", "The level's depth is from the crystal's own cell, and the screening part from two runs of the supercell with the same settings, with the hole and without. There the hole's atom is a species of its own, and the others may have softer PAW files.", "The reference was calculated at its measured structure.", "The remaining notes are on the crystal's structure and ground state.", "r²SCAN puts Cu's and Ag's filled d levels too high, so such a compound's gap is typically 0.6 to 1.1 eV too narrow, and can close."], "caution": "Some of these results are doubtful; see the notes after them.", "values": {"binding_energy_from_the_valence_band_top_eV": 54.18, "binding_energy_shift_eV": 1.08, "initial_state_part_eV": 0.83, "screening_part_eV": 0.25, "counted_from": "the valence band's top", "reference_counted_from": "the Fermi level"}, "structure": {"cell": {"a": 5.699, "c": 11.383}, "sites": [["Cu", "2a", 0, 0, 0], ["Cu", "2c", 0, 0.5, 0.25], ["Zn", "2b", 0, 0, 0.5], ["Sn", "2d", 0, 0.5, 0.75], ["Se", "8g", 0.2332, 0.2591, 0.1201]], "relaxed_in": "r²SCAN", "starting_structure": "a calculated one from the Materials Project"}, "ground_state": {"method": "r²SCAN", "program": "our DFT code", "energy_above_hull_meV_per_atom": 6, "magnetic_order": "none"}, "notes_on_the_results": {"notes": ["The permittivity couldn't be calculated, so the supercell is left charged, with no correction for that. The energies may be too low by 0.1 to 0.3 eV."]}, "run_times": {"this_property": ["VASP, r²SCAN ground state with its core levels, 2 runs: 56 s (6 atoms, 784 k-points) and 84 s (8 atoms, 432 k-points) on 16 vCPUs (AMD EPYC).", "VASP, r²SCAN ΔSCF core-level binding energy from a ground state and a core-hole run, 2 runs: 10 min (64 atoms, 9 k-points) and 11 min (54 atoms, 3×3×3 k-mesh) on 16 vCPUs (AMD EPYC).", "Together these used 6.4 vCPU-hours.", "Its runs, timed or not, include those on its reference."]}}